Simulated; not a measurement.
{"formula": "CdF2", "space_group": "Fm-3m", "property": "the optical frequencies, with the atoms that move in each", "method": {"name": "lattice dynamics at Γ, starting from the crystal as relaxed in B3LYP", "program": "our DFT code", "run_in": "B3LYP", "as_run": ["Our DFT code calculated the vibrations at Γ by perturbation theory in B3LYP, for the relaxed crystal."], "in_general": "The harmonic frequencies at the zone centre of the primitive cell are calculated in the ground state's own method and magnetic order, for a metal or an insulator. They leave out the longitudinal shift, anharmonicity and the rest of the zone, so they can't show that a crystal is stable. Against 15 or more crystals' measurements, r²SCAN's and HSE06's highest frequency was typically 2 or 3% off, more if soft. Our DFT code gives the force constants, or VASP the forces on displaced atoms, from which our own scripts take them. The scripts impose the crystal's symmetry and the acoustic sum rule, and find the modes."}, "notes": ["Our DFT code calculated the vibrations at Γ by perturbation theory in B3LYP, for the relaxed crystal."], "structure": {"cell": {"a": 5.46}, "sites": [["Cd", "4a", 0, 0, 0], ["F", "8c", 0.25, 0.25, 0.25]], "relaxed_in": "B3LYP", "starting_structure": "a measured one from the Crystallography Open Database"}, "values": {"lowest_optical_vibration_at_Γ_in_cm⁻¹": 197, "highest_vibration_at_Γ_without_the_longitudinal_shift_in_cm⁻¹": 295}, "notes_on_the_results": {"notes": ["Optical vibrations at Γ in cm⁻¹, each with the element that has the largest share of its kinetic energy: 197 (×3, 75% F), 295 (×3, 100% F). In a polar crystal these are the transverse frequencies.", "Each element's frequency in cm⁻¹, if one of its atoms moved in every primitive cell, all in step, with the other atoms held, as a root mean square over sites and directions: Cd 99 and F 241. That leaves out the forces between an atom and its own copies, the nearest 3.9 Å away, so an atom that moved alone could be far faster. The root mean square of all the frequencies at Γ, with the three acoustic ones as zero, is 205 cm⁻¹."]}, "run_times": {"this_calculation": ["Our DFT code, B3LYP DFPT Γ-point phonons with their ground state (3 atoms, 6×6×6 k-mesh): 28 s on 16 vCPUs (Intel Xeon)."]}}